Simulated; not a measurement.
{"formula": "AgCuS", "space_group": "Pnma", "property": "point defect", "of": {"defect": "F on S's site"}, "method": {"name": "HSE06 supercell at one k-point, with the atoms held where r²SCAN left them after a search in PBEsol, and corrected for its size", "program": "VASP 6.6.1, with our DFT code for the band gap and the permittivities, and pydefect 0.10.1 for the correction"}, "notes": ["Charges from +1 to −1 were calculated, in a supercell of 48 atoms whose images lie 10.3 Å apart. There, at one mean-value k-point, away from Γ, VASP relaxed twelve defect structures with PBEsol, and then, with r²SCAN, the best at each charge that the defect held. A relaxation stops, often at its first step in the second functional, once it is predicted to gain under 4 meV more in the first or 8 meV in the second, and that gain is counted. One that runs out of steps may have up to 50 meV left. The size correction (after Kumagai and Oba) uses a static permittivity of 12 to 22 by axis.", "Only the nearest neighbours are listed, so longer bonds may be left out.", "The remaining notes are on the crystal's structure and ground state.", "A measured crystal that otherwise matches it is reported with a distortion to a lower symmetry, which the calculated one lacks.", "r²SCAN puts Cu's and Ag's filled d levels too high, so such a compound's gap is typically 0.6 to 1.1 eV too narrow, and can close."], "structure": {"cell": {"a": 8.156, "b": 3.98, "c": 6.577}, "sites": [["Ag", "4c", 0.0127, 0.25, 0.1787], ["Cu", "4c", 0.24, 0.25, 0.8015], ["S", "4c", 0.2268, 0.25, 0.4519]], "relaxed_in": "r²SCAN", "starting_structure": "a measured one from the Crystallography Open Database"}, "values": {"host_band_gap_eV": 1.22, "stable_charges": [1, -1], "transition_levels": [{"charges": "+1/-1", "above_valence_band_eV": 0.62, "below_conduction_band_eV": 0.6}]}, "ground_state": {"method": "r²SCAN", "program": "our DFT code", "energy_above_hull_meV_per_atom": 17, "magnetic_order": "none"}, "notes_on_the_results": {"notes": ["VASP then ran HSE06 on three of the defect's structures and on the perfect cell, with the atoms held. Those are the states that were stable in r²SCAN or might become so, and the hybrid hasn't tested any other charge. The valence-band top is the perfect cell's highest level, moved by r²SCAN's step from its k-point to the true top, and the gap of 1.2 eV is HSE06's by our DFT code.", "As the Fermi level rises through the gap, the defect's charge goes from +1 to −1. (+1/−1) lies 0.62 eV above the valence-band top and 0.60 eV below the conduction-band bottom. It takes more than one electron at once (negative U), and there the charge 0 lies 0.16 eV higher.", "Counting from the valence-band top, the study from r²SCAN's energies, in the same gap, has (+1/−1) at 0.65 eV.", "At a charge of +1, it has 2 Cu at 2.13 Å and 2 Ag at 2.35 to 2.38 Å, where S had 3 Cu at 2.24 to 2.30 Å and 2 Ag at 2.50 Å (of which 1 Cu is now 3.23 Å away), and lies 0.6 Å off the site. At a charge of −1, it has 2 Cu at 2.11 Å and 1 Ag at 2.35 Å, where S had 3 Cu at 2.24 to 2.30 Å and 2 Ag at 2.50 Å (of which 1 Ag is now 3.41 Å away and 1 Cu is now 3.41 Å away), and lies 1.2 Å off the site, and one Ag atom has moved 0.8 Å towards the defect's site.", "The remaining notes are on the crystal's structure and ground state.", "The crystal's relaxation began in space group Pmc2_1 with 12 atoms in the primitive cell, and ended within 0.03 Å of the higher symmetry of space group Pnma."], "on_the_method": {"known_error": "Twenty donors' levels were 0.13 eV from measured ones on average, but the eight deeper than 0.1 eV were 0.3 off and the worst 1.2."}}, "run_times": {"this_property": ["Our DFT code, r²SCAN single point (12 atoms, 54 k-points): 10 s on 4 vCPUs (AMD EPYC).", "Our DFT code, HSE06 single point with band energies (12 atoms, 72 k-points, bands at 2 k-points): 2.3 min on 16 vCPUs (AMD EPYC).", "Our DFT code, r²SCAN single point with band energies (12 atoms, 108 k-points, bands at 4 k-points): 13 s on 4 vCPUs (AMD EPYC).", "Our DFT code, r²SCAN DFPT Γ-point phonons, permittivity and Born charges with their ground state (12 atoms, 200 k-points, further k-points of its own for the field's response): 2.1 min on 16 vCPUs (AMD EPYC).", "pydefect, finite-size charge corrections, 13 runs: 2 to 4 s each on 4 vCPUs, summing to 40 s.", "Its runs, timed or not, include those on the perfect crystal, and the semilocal search for the defect's structures."]}}